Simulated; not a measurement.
{"formula": "HfMnSi", "space_group": "P-62m", "property": "Bader charges", "method": {"name": "r²SCAN, with Bader's analysis of the density", "program": "our DFT code", "known_error": "In our tests on over 100 crystals, our DFT code's and VASP's mean charges of an element differed by 0.01 e in the median, and by about 0.3 e at most, in perchlorates, where our DFT code's match a calculation with all the electrons."}, "notes": ["Sites are numbered by element in the order of the structure's list, and are given only where an element's atoms differ by 0.05 e or more.", "A Bader charge is not an oxidation state: in a salt it's usually smaller, and in an alloy it also counts how the atoms share the space.", "Our own script averages the atoms' charges, and gives any maximum of the density on a bond between two like atoms of a non-metal or metalloid to those atoms.", "Electrons between the atoms, as in an electride, count as an atom's unless the density has a maximum there.", "The values leave out spin–orbit coupling.", "The remaining notes are on the crystal's structure and ground state.", "r²SCAN can give a metal moments that are too large, or that the real one lacks, and can choose the wrong order.", "r²SCAN's large moments on Mn made several metals' volumes over 5% too large in our tests."], "caution": "The crystal's structure or ground state is in some doubt; see the notes after the results.", "values": {"mean_charges_e": {"Hf": 1.46, "Mn": 0.09, "Si": -1.54}, "charges_of_unlike_sites_e": {"Si1": -1.29, "Si2": -1.67}, "mean_basin_volumes_Å3": {"Hf": 14.2, "Mn": 13.5, "Si": 19.5}}, "structure": {"cell": {"a": 6.609, "c": 3.738}, "sites": [["Hf", "3f", 0.414, 0, 0], ["Mn", "3g", 0.7566, 0, 0.5], ["Si", "1a", 0, 0, 0], ["Si", "2d", "1/3", "2/3", 0.5]], "relaxed_in": "r²SCAN", "starting_structure": "a calculated one from the Open Quantum Materials Database"}, "ground_state": {"method": "r²SCAN", "program": "our DFT code", "energy_above_hull_meV_per_atom": 5, "magnetic_order": "ferromagnetic"}, "notes_on_the_results": {"notes": ["The remaining notes are on the crystal's structure and ground state.", "The crystal lies 5 meV per atom above another structure of this formula, one from the Materials Project in space group Pnma."]}, "run_times": {"this_property": ["Our DFT code, r²SCAN single point with Bader charges (9 atoms, 832 k-points, spin-polarised): 1.7 min on 4 vCPUs (AMD EPYC)."]}}